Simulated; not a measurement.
{"formula": "SrTiO3", "space_group": "P4mm", "property": "point defect", "of": {"defect": "Cr on Ti's site"}, "method": {"name": "r²SCAN supercell at one k-point, searched from several starting structures in PBEsol, corrected for its size, and set against HSE06's band edges", "program": "VASP 6.6.1, with our DFT code for the band edges and the permittivity, and pydefect 0.10.1 for the correction", "known_error": "Twenty-nine levels of Ti to Cu, nearly all in tetrahedral semiconductors, were 0.2 eV from measured ones on average, but both in gaps of over 3.5 eV were 0.8 too high; formation energies were 0.5 eV off for Schottky and Frenkel pairs, nearly all in halides, and a like calculation of neutral oxygen vacancies was 0.8 eV off."}, "notes": ["Charges from +2 to −2 were calculated, in a supercell of 60 atoms whose images lie 9.6 Å apart. There, at one mean-value k-point, away from Γ, VASP relaxed 25 defect structures with PBEsol, and then, with r²SCAN, the best at each charge that the defect held. A relaxation stops, often at its first step in the second functional, once it is predicted to gain under 4 meV more in the first or 8 meV in the second, and that gain is counted. One that runs out of steps may have up to 50 meV left. The size correction (after Kumagai and Oba) uses a static permittivity taken as 109 to over 200 by axis. In our DFT code's perturbation theory with r²SCAN a polar vibration is imaginary, at 51i cm⁻¹, so the crystal has no static permittivity of its own, and that vibration is taken as real and very soft.", "Where Cr has a partly filled d or f shell, its levels are less sure, since r²SCAN misplaces such a shell.", "Only the nearest neighbours are listed, so longer bonds may be left out.", "The remaining notes are on the crystal's structure and ground state.", "The gap in r²SCAN is typically 20 to 30% too narrow, by our tests."], "caution": "Some of these results are doubtful; see the notes after them.", "values": {"stable_charges": null, "transition_levels": null, "formation_energy_with_fermi_level_at_valence_band_top_eV": null, "formation_energy_with_fermi_level_in_mid_gap_eV": null}, "structure": {"cell": {"a": 3.904, "c": 3.922}, "sites": [["Sr", "1a", 0, 0, 0], ["Ti", "1b", 0.5, 0.5, 0.4965], ["O", "1b", 0.5, 0.5, 0.0161], ["O", "2c", 0.5, 0, 0.516]], "relaxed_in": "r²SCAN", "starting_structure": "a calculated one from the Open Quantum Materials Database"}, "ground_state": {"method": "r²SCAN", "program": "our DFT code", "energy_above_hull_meV_per_atom": 0, "magnetic_order": "none"}, "notes_on_the_results": {"notes": ["By its imaginary polar vibration the perfect crystal would distort at 0 K, and these numbers are for the undistorted form.", "The band edges are HSE06's, by our DFT code, 3.4 eV apart. Aligned by the mean electrostatic potential, HSE06's valence-band top lies 0.70 eV below r²SCAN's, and its conduction-band bottom 0.41 eV above r²SCAN's, whose gap is 2.25 eV with the supercell's settings. Unless it is said below, a deep level stays put while those edges move, so its depth changes by that edge's shift.", "The defect's levels aren't settled, since at a charge of −2 a run didn't finish or didn't settle.", "The study goes on without counting those runs of the defect, so none of the numbers below is settled. That leaves no calculated state at a charge of −2, though one there may be stable. It may lie far lower, so any formation energy below may be far too high, and any charge beyond those that were calculated is a guess. As the Fermi level rises through the gap, the defect's charge goes from +2 to +1, then 0, then −1. (+2/+1) lies 1.17 eV above the valence-band top and 2.19 eV below the conduction-band bottom. (+1/0) lies 1.34 eV above the valence-band top and 2.02 eV below the conduction-band bottom. (0/−1) lies 1.59 eV above the valence-band top and 1.77 eV below the conduction-band bottom.", "At a charge of +2, it has 6 O at 1.72 to 2.10 Å, where Ti had 6 O at 1.88 to 2.04 Å. At a charge of +1, with one unpaired electron and 76% of the atoms' spin on one Cr, it has 6 O at 1.79 to 2.03 Å, where Ti had 6 O at 1.88 to 2.04 Å. At a charge of 0, with two unpaired electrons and 90% of the atoms' spin on one Cr, it has 6 O at 1.88 to 1.95 Å, where Ti had 6 O at 1.88 to 2.04 Å. At a charge of −1, with three unpaired electrons and 94% of the atoms' spin on one Cr, it has 6 O at 1.97 Å, where Ti had 6 O at 1.88 to 2.04 Å.", "Formation energy, not settled: −0.10 eV with the Fermi level in mid-gap (−2.52 eV at the valence-band top and −1.77 eV at the conduction-band bottom), under the conditions of growth that favour the defect most, with chemical potentials, counted from the elements at 0 K, of −3.27 eV for Cr and −7.05 eV for Ti, in equilibrium with solid Sr₃Cr₂O₈ from the Materials Project and solid SrCr₂O₄ from the Materials Project. Where the energy is below zero, the defect would form until it had moved the Fermi level.", "At a charge of 0 the defect can capture an electron from the conduction-band bottom, which frees 1.77 eV. Its luminescence isn't settled, since its levels aren't, so these numbers are only for information. The atoms then move, by 1.1 amu^½ Å in mass-weighted distance, and give 0.86 eV to phonons, so the emission peaks at 0.91 eV. Of that relaxation, 0.39 eV is the correction for the cell's size, mostly for the ions' polarisation beyond it. The motion and its forces are only those within the cell. By the forces that set off that motion, the phonons' mean energy is 81 meV, and so the Huang–Rhys factor is 11. That makes the band 0.62 eV wide at half its height in the cold, and 0.65 eV at 300 K. The two states' parabolas cross 0.24 eV up, which is the classical barrier to capture without light. Any error in HSE06's gap passes into these energies."]}, "run_times": {"this_property": ["Our DFT code, r²SCAN single point, 2 runs (5 atoms): 5 s (128 k-points) and 13 s (588 k-points) on 4 vCPUs.", "Our DFT code, HSE06 single point with band energies (5 atoms, 128 k-points, bands at 2 k-points): 11 s on 16 vCPUs (AMD EPYC).", "Our DFT code, r²SCAN single point with band energies (5 atoms, 384 k-points, bands at 4 k-points): 6 s on 4 vCPUs (AMD EPYC).", "Our DFT code, r²SCAN DFPT Γ-point phonons, permittivity and Born charges with their ground state (5 atoms, 250 k-points, further k-points of its own for the field's response): 21 s on 4 vCPUs (AMD EPYC).", "pydefect, finite-size charge corrections, 24 runs: 2 to 3 s each on 4 vCPUs (AMD EPYC), summing to 52 s.", "Its runs, timed or not, include those on the perfect crystal, and any on an element, but not those behind its hull of competing phases."]}}